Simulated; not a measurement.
{"material": "amorphous SiO₂/largely crystalline HfO₂ with an oxide layer of 75% Al and 25% Ge", "family": "dipole layers between amorphous silica and largely crystalline hafnia", "design": {"dopant": "Ge", "codopant": "Al", "share": 75}, "added_cations_1e14_per_cm2": {"Al": 5.44, "Ge": 1.81}, "method": "Learned potentials made this structure. NEP89 quenched the two films, and PET-MAD relaxed them, and then, with every mass set to 25 u, melted the middle of the stack at 5000 K, held it at 3200 K for 4.5 ps, cooled it to 1400 K in 9 ps and then to 100 K, and relaxed it. r²SCAN at 500 eV (PAW, Γ point, dipole correction) then relaxed it for up to 12 steps, towards 0.12 eV/Å. Atoms tagged 0 stayed where the potentials put them, and those tagged 2 moved as one body. The undoped stacks' and crystalline oxides' values were calculated beforehand in the DFT code, with the same PAW files. A threshold shift is the vacuum step of a blank, which is the same stack with a layer of HfO₂, less this stack's.", "check_against_measurements": "This method missed its check: for six elements, differences between mean shifts were 0.32 V off, where 0.25 was allowed and predicting no change gives 0.44. That supports a large change's direction, and not its size. The other quantities are unchecked. Measured with Al alone, in other stacks: +40 mV for each 10¹⁴/cm² (Suarez-Segovia et al., IEEE Electron Device Letters), and +0.12 V for 0.56 nm of its oxide (Zheng et al., IEEE Transactions on Electron Devices, 2022). No measured shift was compared for Ge.", "limits": "There is no silicon channel, gate metal or fixed charge, and the layer was put at the interface by hand. The potentials have no explicit long-range electrostatics. PET-MAD's energies favour large dipoles more than r²SCAN's do, so it probably exaggerates differences between layers. The slab's free faces can set its gap. The melt's height is fixed by an assumed volume for each oxide, which the added thickness mostly repeats.", "note": "This is one small glass. Its step scatters from glass to glass by 0.6 to 1.2 V, depending on the layer, so only the mean of many is a prediction. A state's shares are as the DFT code divides it among the atoms, and another division would give other shares.", "zero_of_the_shifts": "The blank only adds HfO₂ to HfO₂, which should shift nothing, yet its vacuum step lies 0.26 ± 0.05 V from that of the stack with no layer, for an unknown cause. So the zero of these shifts is unsure by about that much, and those from the blank were mostly more negative than the measured ones.", "threshold_shift_of_all_cells_V": {"mean": 0.224, "standard_error": 0.083, "cells": 125, "mean_from_the_stack_with_no_layer": 0.476}, "r2SCAN": {"vacuum_step_hafnia_less_silica_eV": -1.736, "slab_gap_eV": 4.101, "highest_filled_state_shares": {"Si": 0.0, "O": 0.95, "Hf": 0.04, "Al": 0.01, "Ge": 0.0}, "lowest_empty_state_shares": {"Si": 0.0, "O": 0.52, "Hf": 0.25, "Al": 0.03, "Ge": 0.2}, "threshold_shift_V": 0.136, "largest_force_left_eV_per_angstrom": 0.11, "dopants": {"Al": {"effective_coordination_number": 4.48, "oxygen_bond_angstrom": 1.816, "share_of_its_oxygens_on_Si": 0.19, "share_of_its_oxygens_on_Hf": 0.67}, "Ge": {"effective_coordination_number": 3.89, "oxygen_bond_angstrom": 1.75, "share_of_its_oxygens_on_Si": 0.12, "share_of_its_oxygens_on_Hf": 0.5}}, "Si_O_Si_bridges": 45, "oxygens_on_one_Si": 6, "O_O_bonds": 0}, "structure_from_the_learned_potentials": {"cell_angstrom": [10.5, 10.5, 29.0], "elements": "Si Si Si Si O Si O O O O O O O O Si O Si O O O O Si Si O Si O Si Si O Si O Si O O Si O O Si Si O Si O O O Si O Si O O O O O O O O Si O O O Si O O O O O O Si O O O Si O O O O Hf Hf Hf O O Hf O Hf O Hf O O Hf O O Hf Hf O O Hf Hf O O Hf Hf O O O O Hf O O Hf O Hf O O Hf O O O O O O O Hf O O O O Hf Hf O O O O O Hf Hf O O O O O O O O Hf Hf Al Al O O O Al O O Al O O O O O Al Al O O Ge Ge O", "tags": "101101010100101010011001100100000010100100011100110111110010110101011110122222222111122111122121111111221112212121212212111211212211122212122222111111111111111111111", "positions_angstrom": [[5.637, 1.144, 11.125], [0.029, 0.477, 6.407], [6.121, 1.418, 13.98], [1.388, 1.042, 10.047], [0.359, 4.674, 5.768], [9.643, 2.701, 11.14], [9.82, 3.483, 7.79], [9.196, 1.308, 11.811], [0.684, 6.24, 7.978], [6.871, 0.217, 11.583], [0.181, 1.954, 5.756], [3.672, 9.9, 8.06], [10.126, 7.682, 10.158], [10.15, 7.222, 5.779], [4.721, 3.738, 9.751], [7.643, 7.976, 5.857], [10.263, 6.278, 9.303], [6.54, 6.491, 7.655], [8.519, 3.264, 5.487], [4.827, 0.118, 10.196], [1.127, 8.715, 12.192], [5.299, 6.483, 8.667], [2.772, 0.63, 7.458], [1.986, 2.656, 12.898], [8.424, 10.432, 11.448], [7.267, 3.893, 7.71], [9.726, 9.904, 8.928], [2.902, 3.924, 12.375], [4.418, 3.445, 8.159], [9.18, 8.419, 6.284], [9.658, 9.838, 5.608], [4.358, 3.107, 6.588], [4.987, 6.878, 5.576], [2.139, 1.494, 8.686], [0.319, 5.23, 11.952], [1.559, 10.446, 6.616], [3.131, 8.734, 10.55], [0.732, 6.16, 6.348], [6.57, 6.749, 6.067], [5.214, 8.012, 9.262], [3.713, 6.039, 6.239], [9.44, 8.628, 7.903], [3.912, 6.239, 7.843], [5.718, 2.546, 10.289], [4.228, 9.289, 9.486], [4.083, 4.213, 13.397], [8.556, 4.02, 8.664], [9.779, 0.637, 7.852], [5.195, 1.583, 12.645], [10.089, 6.59, 12.507], [2.232, 6.563, 5.846], [0.522, 2.347, 10.388], [5.383, 5.255, 9.754], [9.047, 9.106, 12.16], [8.531, 3.196, 10.056], [10.23, 8.052, 11.769], [7.074, 5.351, 5.416], [8.817, 5.601, 8.988], [6.075, 3.217, 17.86], [9.993, 3.36, 6.179], [0.5, 5.295, 10.348], [2.264, 0.553, 11.313], [3.708, 4.437, 5.891], [0.584, 10.135, 9.76], [3.584, 1.677, 6.5], [1.827, 5.147, 12.504], [7.146, 3.866, 6.085], [3.466, 3.727, 10.833], [3.395, 9.594, 13.161], [8.469, 10.112, 9.86], [2.498, 9.512, 11.839], [5.812, 2.971, 5.855], [2.521, 1.09, 15.122], [0.713, 6.637, 23.531], [7.717, 6.636, 23.524], [4.216, 0.018, 22.053], [5.966, 2.682, 23.154], [7.716, 0.02, 22.055], [5.966, 4.153, 21.761], [9.468, 6.681, 21.568], [9.465, 2.682, 23.16], [2.728, 0.894, 17.776], [4.062, 9.696, 18.055], [7.718, 0.37, 19.891], [8.905, 0.556, 15.629], [5.967, 6.68, 21.568], [9.467, 4.153, 21.769], [4.328, 4.349, 18.259], [0.861, 7.257, 15.708], [7.592, 1.5, 16.713], [9.462, 7.458, 16.158], [7.716, 5.268, 22.05], [7.712, 3.83, 23.581], [9.454, 5.706, 17.83], [0.716, 5.27, 22.056], [7.814, 4.264, 18.345], [2.046, 8.785, 18.059], [7.636, 8.016, 19.584], [0.594, 4.289, 18.185], [2.492, 1.818, 19.557], [0.802, 5.542, 19.777], [4.186, 5.603, 19.859], [2.463, 1.433, 21.571], [2.465, 9.406, 21.77], [9.444, 1.535, 19.308], [0.595, 8.123, 19.922], [9.756, 8.3, 17.9], [0.714, 0.02, 22.056], [5.968, 1.43, 21.57], [5.919, 7.153, 19.517], [2.462, 6.684, 21.572], [5.167, 0.613, 15.084], [4.216, 5.268, 22.052], [3.45, 8.975, 16.012], [4.218, 6.635, 23.526], [4.903, 5.64, 15.701], [9.465, 9.404, 21.764], [4.217, 3.827, 23.579], [4.148, 0.301, 19.918], [5.967, 9.402, 21.764], [6.092, 1.577, 19.479], [6.119, 5.69, 18.025], [7.76, 2.833, 19.705], [0.715, 1.387, 23.531], [4.206, 3.045, 16.289], [9.368, 7.034, 19.496], [2.466, 2.682, 23.156], [7.621, 6.55, 15.838], [7.714, 9.078, 23.581], [0.713, 9.08, 23.582], [8.942, 9.125, 15.399], [2.664, 6.269, 17.674], [2.351, 7.14, 19.523], [2.465, 7.932, 23.158], [4.216, 9.077, 23.58], [0.716, 3.83, 23.584], [7.821, 5.484, 19.934], [7.716, 1.387, 23.53], [4.158, 8.22, 19.546], [4.215, 1.385, 23.525], [2.466, 4.154, 21.767], [9.465, 1.433, 21.574], [5.966, 7.93, 23.154], [9.465, 7.931, 23.154], [4.828, 4.064, 14.906], [3.62, 10.223, 14.746], [5.565, 8.093, 17.454], [0.759, 0.288, 19.891], [6.167, 2.885, 14.79], [5.879, 1.887, 16.491], [5.416, 0.653, 17.756], [9.911, 3.892, 12.235], [0.433, 9.519, 18.604], [0.65, 2.817, 19.61], [10.002, 0.377, 17.703], [4.316, 2.871, 19.633], [10.28, 1.344, 14.425], [2.473, 3.464, 18.066], [2.278, 7.699, 16.566], [2.652, 2.231, 16.577], [9.461, 3.172, 17.859], [1.329, 3.209, 15.85], [6.043, 6.704, 16.475], [1.256, 2.169, 14.393], [7.579, 0.801, 14.059]]}, "structure_after_r2SCAN": {"cell_angstrom": [10.5, 10.5, 29.0], "elements": "Si Si Si Si O Si O O O O O O O O Si O Si O O O O Si Si O Si O Si Si O Si O Si O O Si O O Si Si O Si O O O Si O Si O O O O O O O O Si O O O Si O O O O O O Si O O O Si O O O O Hf Hf Hf O O Hf O Hf O Hf O O Hf O O Hf Hf O O Hf Hf O O Hf Hf O O O O Hf O O Hf O Hf O O Hf O O O O O O O Hf O O O O Hf Hf O O O O O Hf Hf O O O O O O O O Hf Hf Al Al O O O Al O O Al O O O O O Al Al O O Ge Ge O", "tags": "101101010100101010011001100100000010100100011100110111110010110101011110122222222111122111122121111111221112212121212212111211212211122212122222111111111111111111111", "positions_angstrom": [[5.62, 1.134, 11.104], [0.029, 0.477, 6.407], [6.116, 1.369, 13.953], [1.38, 1.035, 10.04], [0.359, 4.674, 5.768], [9.63, 2.696, 11.141], [9.82, 3.483, 7.79], [9.162, 1.308, 11.814], [0.684, 6.24, 7.978], [6.85, 0.197, 11.552], [0.181, 1.954, 5.756], [3.672, 9.9, 8.06], [10.125, 7.672, 10.158], [10.15, 7.222, 5.779], [4.721, 3.744, 9.741], [7.643, 7.976, 5.857], [10.266, 6.268, 9.302], [6.54, 6.491, 7.655], [8.519, 3.264, 5.487], [4.79, 0.104, 10.203], [1.099, 8.726, 12.191], [5.299, 6.483, 8.667], [2.772, 0.63, 7.458], [2.009, 2.662, 12.884], [8.407, 10.424, 11.447], [7.267, 3.893, 7.71], [9.726, 9.904, 8.928], [2.915, 3.935, 12.362], [4.418, 3.445, 8.159], [9.18, 8.419, 6.284], [9.658, 9.838, 5.608], [4.358, 3.107, 6.588], [4.987, 6.878, 5.576], [2.139, 1.494, 8.686], [0.324, 5.221, 11.952], [1.559, 10.446, 6.616], [3.094, 8.72, 10.524], [0.732, 6.16, 6.348], [6.57, 6.749, 6.067], [5.21, 8.008, 9.27], [3.713, 6.039, 6.239], [9.44, 8.628, 7.903], [3.912, 6.239, 7.843], [5.705, 2.539, 10.277], [4.211, 9.275, 9.481], [4.104, 4.211, 13.378], [8.556, 4.02, 8.664], [9.779, 0.637, 7.852], [5.189, 1.57, 12.626], [10.088, 6.579, 12.506], [2.232, 6.563, 5.846], [0.502, 2.328, 10.386], [5.398, 5.251, 9.746], [9.023, 9.09, 12.152], [8.52, 3.205, 10.064], [10.211, 8.04, 11.763], [7.074, 5.351, 5.416], [8.817, 5.601, 8.988], [6.099, 3.181, 17.823], [9.993, 3.36, 6.179], [0.496, 5.281, 10.349], [2.248, 0.549, 11.311], [3.708, 4.437, 5.891], [0.589, 10.124, 9.748], [3.584, 1.677, 6.5], [1.832, 5.152, 12.509], [7.146, 3.866, 6.085], [3.463, 3.744, 10.818], [3.399, 9.566, 13.122], [8.471, 10.114, 9.859], [2.476, 9.502, 11.816], [5.812, 2.971, 5.855], [2.505, 1.059, 15.084], [0.736, 6.58, 23.482], [7.739, 6.58, 23.475], [4.239, -0.039, 22.004], [5.988, 2.626, 23.105], [7.738, -0.037, 22.006], [5.988, 4.096, 21.712], [9.491, 6.625, 21.519], [9.488, 2.625, 23.112], [2.743, 0.856, 17.729], [4.081, 9.641, 18.013], [7.739, 0.324, 19.843], [8.918, 0.535, 15.606], [5.99, 6.624, 21.519], [9.489, 4.096, 21.721], [4.351, 4.306, 18.218], [0.88, 7.213, 15.667], [7.603, 1.454, 16.708], [9.488, 7.433, 16.119], [7.739, 5.211, 22.002], [7.734, 3.773, 23.532], [9.474, 5.666, 17.776], [0.739, 5.213, 22.008], [7.844, 4.216, 18.303], [2.063, 8.739, 18.008], [7.648, 7.97, 19.547], [0.62, 4.236, 18.149], [2.523, 1.776, 19.513], [0.834, 5.495, 19.732], [4.219, 5.56, 19.815], [2.485, 1.377, 21.522], [2.487, 9.349, 21.721], [9.466, 1.486, 19.25], [0.612, 8.083, 19.885], [9.766, 8.268, 17.865], [0.736, -0.037, 22.008], [5.99, 1.373, 21.522], [5.93, 7.107, 19.479], [2.485, 6.627, 21.524], [5.158, 0.573, 15.055], [4.238, 5.212, 22.003], [3.452, 8.946, 15.963], [4.24, 6.578, 23.478], [4.941, 5.58, 15.689], [9.487, 9.348, 21.716], [4.239, 3.771, 23.53], [4.163, 0.256, 19.872], [5.989, 9.345, 21.715], [6.122, 1.529, 19.429], [6.161, 5.659, 17.98], [7.782, 2.789, 19.662], [0.738, 1.331, 23.483], [4.235, 2.992, 16.255], [9.382, 6.995, 19.449], [2.488, 2.625, 23.108], [7.638, 6.563, 15.785], [7.737, 9.022, 23.532], [0.735, 9.023, 23.533], [9.008, 9.109, 15.355], [2.693, 6.234, 17.632], [2.367, 7.106, 19.484], [2.487, 7.876, 23.109], [4.239, 9.02, 23.532], [0.738, 3.773, 23.535], [7.849, 5.434, 19.889], [7.738, 1.33, 23.481], [4.172, 8.184, 19.521], [4.238, 1.329, 23.477], [2.488, 4.098, 21.719], [9.488, 1.376, 21.525], [5.989, 7.874, 23.105], [9.487, 7.874, 23.105], [4.857, 4.022, 14.876], [3.612, 10.195, 14.704], [5.562, 8.053, 17.409], [0.777, 0.232, 19.842], [6.189, 2.831, 14.769], [5.893, 1.85, 16.465], [5.418, 0.614, 17.716], [9.923, 3.879, 12.243], [0.457, 9.47, 18.553], [0.676, 2.768, 19.57], [10.037, 0.335, 17.649], [4.345, 2.829, 19.601], [10.273, 1.384, 14.42], [2.502, 3.423, 18.035], [2.302, 7.652, 16.514], [2.672, 2.195, 16.541], [9.489, 3.121, 17.822], [1.363, 3.204, 15.825], [6.066, 6.669, 16.439], [1.266, 2.176, 14.369], [7.569, 0.732, 14.039]]}, "run_times": ["melt and quench of 2 cells with the learned potential PET-MAD, 64 runs (165 atoms): 2,256 to 6,742 s each on 4 vCPUs (AMD EPYC, Intel Xeon).", "r²SCAN relaxation, 128 runs (165 atoms): 96 to 715 s each on 16 vCPUs (AMD EPYC, Intel Xeon).", "HSE06 single point, 4 runs (165 atoms): 383 to 537 s each on 16 vCPUs (AMD EPYC)."]}